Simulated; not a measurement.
{"formula": "NdYbSe3", "space_group": "Cmcm", "property": "a calculation that gave no result", "of": {"calculation": "a metal's optical spectrum", "settings": {"wavelength": 633, "thickness": 10, "windows": true}}, "method": {"name": "a metal's optical spectrum, for the crystal as relaxed in r²SCAN+rVV10", "program": "our DFT code"}, "notes": ["The remaining notes are on the crystal's structure and ground state.", "Nd is calculated as trivalent, with its 4f electrons held in the core, so their moment and levels are left out. Its PAW file is pslibrary's, regenerated with an added f projector that was set by agreement with VASP.", "r²SCAN binds trivalent Yb too weakly, by about 0.6 eV for each Yb atom beyond its usual error, and divalent YbCl₂ by 0.4, in our tests against measurement. It also puts Yb's filled 4f levels too high, which narrows the gap of a compound of divalent Yb or closes it.", "r²SCAN+rVV10 can give a metal moments that are too large, or that the real one lacks, and can choose the wrong order."], "caution": "The crystal's structure or ground state is in some doubt; see the notes after the results.", "structure": {"cell": {"a": 4.029, "b": 13.077, "c": 9.916}, "sites": [["Nd", "4c", 0, 0.2517, 0.25], ["Yb", "4a", 0, 0, 0], ["Se", "4c", 0, 0.9129, 0.25], ["Se", "8f", 0, 0.355, 0.5657]], "relaxed_in": "r²SCAN+rVV10", "starting_structure": "a measured one from the Crystallography Open Database"}, "ground_state": {"method": "r²SCAN+rVV10", "program": "our DFT code", "energy_above_hull_meV_per_atom": 35, "magnetic_order_without_the_4f_moments_of_Nd": "antiferromagnetic"}, "notes_on_the_results": {"notes": ["The electrons settled in another state when the spectrum was calculated.", "The remaining notes are on the crystal's structure and ground state.", "Two compounds that might be among its lowest competing phases, NdYb₃Se₆ (structure by analogy, space group P2_1/m, with 20 atoms in its primitive cell) and Nd₄Yb₁₁Se₂₂ (structure by analogy, space group C2/m, with 37 atoms in its primitive cell), went uncalculated, so the energy above the hull may be too low.", "With an open 4f shell on Yb, the crystal may really have a gap: in our tests r²SCAN left none in NaYbS₂, to which HSE06 gave 2.2 eV."]}, "run_times": {"this_calculation": ["Our DFT code, r²SCAN+rVV10 single point with independent-particle optics (20 atoms, 200 k-points, 183 empty bands, spin-polarised): 5.3 h on 16 vCPUs (AMD EPYC)."]}}